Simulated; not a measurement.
{"fragment": "cyclo[C(CH(CH2)2)CCHC(CH3)(O)CCH]", "formula": "C10H10O", "face": "Ru(10-15)", "about": "Part of a network of reactions for the thermal atomic layer deposition of Ru on itself. The slab was cut from the crystal at rev-vdW-DF2's lattice (a = 2.711, c = 4.276 Å), and is 7.2 Å thick, with its lowest 50% of atoms held. It has narrow (0001) terraces, between steps of both close-packed sorts. In rev-vdW-DF2's tests of this slab with Cl, CO and an adatom, a finer k-mesh than the energies' moved an energy of adsorption by up to 0.01 eV (0.6%), a wider cell (where the site was the same) by 0.01 eV (0.6%), and more held layers by 0.13 eV (7.0%), where the percentages are of those energies' mean size.", "method": "Plane-wave PAW DFT. rev-vdW-DF2 made the structures and vibrations, from starts that learned potentials proposed, and r²SCAN+rVV10, optB88-vdW and RPBE are single points on those structures. optB88-vdW is close kin to rev-vdW-DF2, so their agreement shows little, and RPBE has no dispersion, so it binds large fragments too weakly. A star marks what is adsorbed. Each fragment is alone in its cell on a clean face, where a film that grows is crowded and rough. Energies are electronic, with no zero-point energy unless they say so. The slab is Ru100, with its lowest 50 atoms held, in a cell of 1.69 nm² by 25 Å, with a dipole correction. Its k-mesh is 2×2 shifted for structures and 2×2 shifted for energies, which are extrapolated from a Gaussian smearing of 0.2 eV. Each energy had a search for lower electronic states. rev-vdW-DF2's also tested for a magnet, and the other methods have spin only where it found one. Free molecules and solids were relaxed in rev-vdW-DF2 too, in cells and meshes of their own, and each method has one cutoff for them and the slab. Atoms count as bonded within 1.22 times the sum of their covalent radii plus 0.1 Å, and hollows of different stacking aren't told apart. Wavenumbers are with the slab held still, so by the reduced mass the stretch of a bond to one of its atoms is too low, by up to about half where that atom is much the lighter.", "search": "The learned potential PET-MAD relaxed 112 starts, which were made by docking it at random sites. It then tried 96 changes to the lowest. Another learned potential relaxed 144 more starts. DFT relaxed 2 of the proposed structures.", "known_errors": ["Against 9 binding energies of H, O and small molecules on Ru, Rh and Ir, derived from measurements, the mean absolute error was 0.33 eV (29% of the mean size) in rev-vdW-DF2, 0.49 (43%) in r²SCAN+rVV10, 0.33 (29%) in optB88-vdW and 0.29 (25%) in RPBE. In rev-vdW-DF2, all of them were too strong. RPBE's error is mostly that of NH₃ and two alkanes, which it binds too weakly or not at all. In rev-vdW-DF2, 7 differences between them of over 0.2 eV (0.61 on average) were 25% off, and 100% had the right sign. So rev-vdW-DF2 missed our pass mark (0.2 eV and 25%, with differences under 50% off and 85% right in sign). Trends between faces are barely tested. No measured case had a halogen, a precursor or a large ligand, or was on Mo or a compound.", "A random 75 early fragments were searched again, about three times as hard and from another seed. In rev-vdW-DF2 that found a state over 0.1 eV lower (3% of a mean formation energy) in 6 of them, by at most 0.8 eV. The larger ones among them had had about 50 to 65 starts on PET-MAD, where later ones have 112."], "first_starts_that_became_something_else_on_PET-MAD": {"[CH3][C]1([O])[C][CH][C]([CH]2[CH2][CH2]2)[C][CH]1*": 8, "cyclo[C(C(CH2)2)CCHC(CH3)(O)CCH]* + H*": 5, "CH3C(O)CHCC(CHC)CH(CH2)CH2*": 4, "cyclo[C(C(CH3)(O))CHC(CH(CH2)2)CCH]*": 3, "others": 21}, "formation_energy_eV": {"reaction": "10 CH4(g) + H2O(g) → cyclo[C(CH(CH2)2)CCHC(CH3)(O)CCH]* + 16 H2(g)", "rev-vdW-DF2": 8.41, "r²SCAN+rVV10": 9.35, "optB88-vdW": 8.7, "RPBE": 13.03, "range": "4.62 eV, 47% of their mean size (0.94 eV without RPBE)", "signs": "agree"}, "in_rev-vdW-DF2": {"bonded": "C to 2 Ru (×4); C to 1 Ru (×3); O to 2 Ru", "bonds_to_the_slab_Å": {"C1–Ru(s)": [2.2, 2.4], "C6–Ru(s)": [2.19, 2.33], "C9–Ru(s)": [2.17], "C10–Ru(s)": [2.11, 2.21], "C11–Ru(s)": [2.16], "O18–Ru(s)": [2.05, 2.15], "C19–Ru(s)": [2.1, 2.15], "C20–Ru(s)": [2.46]}, "own_bonds_Å": {"C1–C4": 1.56, "C4–C6": 1.54, "C4–C9": 1.53, "C9–C10": 1.48, "C10–C11": 1.43, "C11–C13": 1.54, "C13–C14": 1.53, "C13–O18": 1.45, "C13–C19": 1.54, "C9–C20": 1.43, "C19–C20": 1.47}, "bader_charge_e": -1.73, "bader_charges_e": {"C1": -0.27, "C4": 0.09, "C6": -0.29, "C9": -0.12, "C10": -0.27, "C11": -0.14, "C13": 0.47, "C14": 0.02, "O18": -0.96, "C19": -0.31, "C20": -0.1}, "work_function_eV": {"clean": 4.87, "with_it": 4.38}, "d_band_centre_of_the_bonded_atoms_when_clean_eV": -1.45, "largest_move_of_a_slab_atom_Å": 0.15, "wavenumbers_cm-1": "127 153 175 195 228 244 264 294 310 323 327 359 399 422 448 455 479 505 531 564 571 594 612 639 714 741 763 797 830 854 902 907 911 966 996 1033 1045 1062 1072 1097 1110 1138 1156 1207 1226 1250 1295 1325 1329 1340 1351 1422 1428 2618 2735 2815 2872 2928 2930 2933 2965 3003 3014", "poses_and_their_eV_above_it_on_the_structures_mesh": [["C to 2 Ru (×4); C to 1 Ru (×3); O to 2 Ru", 0.0], ["C to 1 Ru (×5); C to 3 Ru; O to 2 Ru; C to 2 Ru", 0.01]], "structure_Å": "C1 0.00 0.00 1.49; H2 0.00 -0.84 2.20; H3 1.10 0.20 1.28; C4 -0.72 1.24 2.09; H5 -0.48 1.36 3.17; C6 -2.20 0.92 1.81; H7 -2.53 -0.05 2.24; H8 -2.93 1.67 2.21; C9 -0.40 2.54 1.35; C10 -1.55 3.45 1.15; C11 -1.34 4.86 1.27; H12 -2.12 5.51 1.69; C13 0.08 5.44 1.36; C14 0.49 5.73 2.81; H15 1.49 6.20 2.83; H16 -0.23 6.41 3.27; H17 0.53 4.79 3.38; O18 0.00 6.72 0.67; C19 1.08 4.49 0.67; C20 0.88 3.08 1.01; H21 1.77 2.45 1.15; Ru(s) 0.82 -0.34 -0.74; Ru(s) -1.64 -0.23 0.03; Ru(s) -2.99 2.31 0.12; Ru(s) -0.46 2.05 -0.77; Ru(s) -1.80 4.45 -0.80; Ru(s) -0.49 6.68 -1.42; Ru(s) 1.57 7.76 -0.15; Ru(s) 0.83 4.28 -1.45; Ru(s) 2.83 5.33 -0.15"}, "run_times": ["a search for a fragment's poses with the learned potential PET-MAD (121 atoms): 1,020 s on 16 vCPUs (AMD EPYC).", "relaxations with a learned potential, and not DFT (121 atoms): 32 s on one shared H100.", "rev-vdW-DF2 relaxation of a slab, 3 runs (100 to 121 atoms): 60 to 411 s each on 16 vCPUs (AMD EPYC, Intel Xeon).", "rev-vdW-DF2 single point on a slab, with a search for lower electronic states, 4 runs (100 to 121 atoms): 44 to 1,067 s each on 16 vCPUs (AMD EPYC, Intel Xeon).", "r²SCAN+rVV10 single point on a slab, with a search for lower electronic states, 2 runs (100 to 121 atoms): 226 to 356 s each on 16 vCPUs (AMD EPYC).", "optB88-vdW single point on a slab, with a search for lower electronic states, 2 runs (100 to 121 atoms): 54 to 176 s each on 16 vCPUs (AMD EPYC, Intel Xeon).", "RPBE single point on a slab, with a search for lower electronic states, 2 runs (100 to 121 atoms): 59 to 152 s each on 16 vCPUs (Intel Xeon).", "rev-vdW-DF2 force constants of an adsorbate by finite differences in the DFT code, 4 runs (121 atoms): 1,203 to 3,172 s each on 16 vCPUs (AMD EPYC, Intel Xeon)."]}